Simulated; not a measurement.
{"formula": "InAlN2", "space_group": "Pmc2_1", "property": "point defect", "of": {"defect": "N on Al's site"}, "method": {"name": "HSE06 supercell at one k-point, with the atoms held where r²SCAN left them after a search in PBEsol, and corrected for its size", "program": "VASP 6.6.1, with our DFT code for the band gap and the permittivities, and pydefect 0.10.1 for the correction", "known_error": "This sort of defect wasn't checked systematically, but donors' levels deeper than 0.1 eV were 0.3 eV from measured ones on average, and anion vacancies' 0.5 eV."}, "notes": ["Charges from +2 to −2 were calculated, in a supercell of 64 atoms whose images lie 10.3 Å apart. There, at one mean-value k-point, away from Γ, VASP relaxed 17 defect structures with PBEsol, and then, with r²SCAN, the best at each charge that the defect held. A relaxation stops, often at its first step in the second functional, once it is predicted to gain under 4 meV more in the first or 8 meV in the second, and that gain is counted. One that runs out of steps may have up to 50 meV left. The size correction (after Kumagai and Oba) uses a static permittivity of 9.6 to 11.0 by axis.", "Only the nearest neighbours are listed, so longer bonds may be left out.", "The remaining notes are on the crystal's structure and ground state.", "The gap in r²SCAN is typically 20 to 30% too narrow, by our tests."], "caution": "Some of these results are doubtful; see the notes after them.", "structure": {"cell": {"a": 3.294, "b": 5.771, "c": 5.372}, "sites": [["In", "2a", 0, 0.176, 0], ["Al", "2b", 0.5, 0.3394, 0.4984], ["N", "2a", 0, 0.1893, 0.5937], ["N", "2b", 0.5, 0.3659, 0.1484]], "relaxed_in": "r²SCAN", "starting_structure": "an ordered model of a disordered alloy, made by putting other elements into a structure from the Materials Project or the Crystallography Open Database and relaxing it with the learned potential PET-OMat"}, "values": {"host_band_gap_eV": 2.5, "stable_charges": null, "transition_levels": [{"charges": "+2/+1", "above_valence_band_eV": null, "below_conduction_band_eV": null}, {"charges": "+1/0", "above_valence_band_eV": null, "below_conduction_band_eV": null}, {"charges": "0/-2", "above_valence_band_eV": 2.41, "below_conduction_band_eV": 0.09}]}, "ground_state": {"method": "r²SCAN", "program": "our DFT code", "energy_above_hull_meV_per_atom": 39, "magnetic_order": "none"}, "notes_on_the_results": {"notes": ["VASP then ran HSE06 on five of the defect's structures and on the perfect cell, with the atoms held. Those are the states that were stable in r²SCAN or might become so, and the hybrid hasn't tested any other charge. The valence-band top is the perfect cell's highest level, moved by r²SCAN's step from its k-point to the true top, and the gap of 2.5 eV is HSE06's by our DFT code.", "The study in r²SCAN has these doubts. A separate search, for the crystal's doping limits, found this defect lower, with a formation energy at the valence-band top of 3.17 eV at a charge of +3 and 3.60 eV at +2. So which charges are stable isn't settled, nor is any level or energy that this undercuts. The hybrid ran only on its structures, so a level beside a charge of +3, +2 and +1 isn't settled here either.", "As the Fermi level rises through the gap, the defect's charge seems to go from +2 to +1, then 0, then −2. (+2/+1) isn't settled, and came out 0.51 eV above the valence-band top and 2.00 eV below the conduction-band bottom. (+1/0) isn't settled, and came out 1.34 eV above the valence-band top and 1.17 eV below the conduction-band bottom. (0/−2) lies 2.41 eV above the valence-band top and 0.09 eV below the conduction-band bottom. It takes more than one electron at once (negative U), and there the charge −1 lies 0.14 eV higher.", "Counting from the valence-band top, the study from r²SCAN's energies, in the same gap, has (+2/+1) at 0.21 eV; (+1/0) at 1.48 eV; (0/−2) at 2.44 eV. Not all of that study's levels are settled.", "At a charge of +2, it has 4 N at 1.47 to 1.64 Å, where Al had 4 N at 1.88 to 1.93 Å. At a charge of +1, with one unpaired electron and 68% of the atoms' spin on two N, it has 2 N at 1.36 Å, where Al had 4 N at 1.88 to 1.93 Å (of which 2 N are now 2.41 to 2.46 Å away), and lies 0.4 Å off the site. At a charge of 0, it has 2 N at 1.38 Å, where Al had 4 N at 1.88 to 1.93 Å (of which 2 N are now 2.56 Å away), and lies 0.4 Å off the site. At a charge of −2, it has 1 N at 1.16 Å, where Al had 4 N at 1.88 to 1.93 Å (of which 3 N are now 2.39 to 2.70 Å away), and lies 0.6 Å off the site, and one N atom has moved 0.8 Å off its site.", "At a charge of −2, HSE06 leaves a force of 1.8 eV/Å, net of any in the perfect cell, on an atom, so that state might gain up to some tenths of an eV by relaxing.", "That near the conduction-band bottom, and at so high a charge, (0/−2) may not lie in the gap at all, given the error of the correction for the cell's size.", "HSE06 often makes so wide a gap too narrow, by a few tenths of an eV or, in the widest, by over 2 eV, so levels may lie further from one edge or both than is given, and one just inside the true gap may be missed.", "The remaining notes are on the crystal's structure and ground state.", "Another structure of this formula, one from the Materials Project in space group Pna2_1, lies 26 meV per atom below the crystal."]}, "run_times": {"this_property": ["Our DFT code, r²SCAN single point (8 atoms, 90 k-points): 6 s on 4 vCPUs (AMD EPYC).", "Our DFT code, HSE06 single point with band energies (8 atoms, 108 k-points, bands at 2 k-points): 31 s on 16 vCPUs (AMD EPYC).", "Our DFT code, r²SCAN single point with band energies (8 atoms, 250 k-points, bands at 4 k-points): 8 s on 4 vCPUs (AMD EPYC).", "Our DFT code, r²SCAN DFPT Γ-point phonons, permittivity and Born charges with their ground state (8 atoms, 144 k-points, further k-points of its own for the field's response): 22 s on 16 vCPUs (AMD EPYC).", "pydefect, finite-size charge corrections, 20 runs: 2 to 3 s each on 4 vCPUs (AMD EPYC), summing to 49 s.", "Its runs, timed or not, include those on the perfect crystal, and the semilocal search for the defect's structures."]}}